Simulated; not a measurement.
{"formula": "Rb4HgF6", "space_group": "R-3c", "property": "electric field gradients and quadrupole couplings", "method": {"name": "r²SCAN", "program": "dft", "known_error": "These runs use's own PAW data, which differ from the ground state's."}, "notes": ["The gradients are for atoms at rest. Vzz is the tensor's principal value of largest size. A coupling is the size of eQVzz/h, for the isotope's tabulated quadrupole moment Q (Stone, IAEA, INDC(NDS)-0833, 2021). A site's number counts its element's sites in the structure's order.", "Spin–orbit coupling is left out, which can move the gradients at and beside Hg. In our tests it moved some heavy elements' by next to nothing, and Bi's in Bi₂Se₃ by over half.", "We haven't compared a gradient at Hg with measurement, so the known error doesn't cover it.", "The remaining notes are on the crystal's structure and ground state.", "The gap of a halide in r²SCAN is typically 25 to 35% too narrow, by our tests."], "structure": {"cell": {"a": 10.728, "c": 13.456}, "sites": [["Rb", "6a", 0, 0, 0.25], ["Rb", "18e", 0.3666, 0, 0.25], ["Hg", "6b", 0, 0, 0], ["F", "36f", 0.0255, 0.1869, 0.3993]], "relaxed_in": "r²SCAN", "starting_structure": "a calculated one from the Alexandria database"}, "values": {"sites": {"Rb1": {"Vzz_1e21_V_per_m2": -8.41, "asymmetry": 0.0, "isotope": "87Rb", "quadrupole_coupling_size_MHz": 27.1, "highest_NQR_line_MHz": 13.6}, "Rb2": {"Vzz_1e21_V_per_m2": -3.09, "asymmetry": 0.06, "isotope": "87Rb", "quadrupole_coupling_size_MHz": 9.97, "highest_NQR_line_MHz": 4.99}, "Hg": {"Vzz_1e21_V_per_m2": -0.047, "asymmetry": 0.0, "Vzz_axis": "along c", "isotope": "201Hg", "quadrupole_coupling_size_MHz": 0.443, "highest_NQR_line_MHz": 0.222}, "F": {"Vzz_1e21_V_per_m2": 6.51, "asymmetry": 0.11}}}, "ground_state": {"method": "r²SCAN", "program": "dft", "energy_above_hull_meV_per_atom": 0, "magnetic_order": "none"}, "run_times": {"this_property": ["r²SCAN single point with electric field gradients (22 atoms, 108 k-points): 31 s on 4 vCPUs (Intel Xeon)."]}}